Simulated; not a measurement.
{"formula": "CuV2O6", "space_group": "P-1", "property": "effective masses", "method": {"name": "r²SCAN without spin–orbit coupling or phonons, as the bare bands' conductivity masses, averaged over each edge's carriers at 300 K", "program": "The DFT code and BoltzTraP2 26.3.1"}, "notes": ["A carrier's mass is the harmonic mean over directions.", "The distance to the next band is the least at one k-point, among the states within 0.1 eV of the edge.", "A density-of-states mass is that of one band with both spins which would hold as many carriers.", "The moments are held in their order, which a real crystal may have lost at 300 K. Another order, even of nearly the same energy, can halve or double a heavy mass.", "Coordinates of k are in the reciprocal axes of the conventional cell.", "The remaining notes are on the crystal's structure and ground state.", "r²SCAN can choose the wrong magnetic order, or give one to a crystal that really has none."], "caution": "Some of these results are doubtful; see the notes after them.", "structure": {"cell": {"a": 3.592, "b": 4.904, "c": 6.681, "alpha": 77.6, "beta": 86.51, "gamma": 73.87}, "sites": [["Cu", "1a", 0, 0, 0], ["V", "2i", 0.2122, 0.548, 0.681], ["O", "2i", 0.081, 0.8651, 0.752], ["O", "2i", 0.2856, 0.2825, 0.8877], ["O", "2i", 0.2733, 0.4688, 0.3986]], "relaxed_in": "r²SCAN", "starting_structure": "a calculated one from the Materials Project"}, "values": {"electron_mass_mₑ": 5.8, "electron_masses_by_direction_mₑ": {"at 43° from b": 3.1, "at 47° from the normal to the ac plane": 6.0, "at 43° from a": 28}, "electron_density_of_states_mass_mₑ": 6.3, "effective_density_of_conduction_states_at_300_K_per_cm3": 4e+20, "conduction_bottom_at": "near k = (0.2, 0.13, 0)", "distance_to_the_next_conduction_band_of_its_spin_eV": 0.9, "distance_to_the_conduction_bottom_of_the_other_spin_eV": 0.94, "hole_mass_mₑ": 5.1, "hole_masses_by_direction_mₑ": {"at 9° from b": 2.4, "at 21° from the normal to the ab plane": 9.5, "at 22° from the normal to the bc plane": 17}, "hole_density_of_states_mass_mₑ": 6.2, "effective_density_of_valence_states_at_300_K_per_cm3": 3.9e+20, "valence_top_at": "zone-boundary point k = (0.5, 0.5, 0)", "distance_to_the_next_valence_band_of_its_spin_eV": 0.54, "distance_to_the_valence_top_of_the_other_spin_eV": 0.28}, "ground_state": {"method": "r²SCAN", "program": "dft", "energy_above_hull_meV_per_atom": 0, "magnetic_order": "ferromagnetic", "kind_of_order_is_decided_in_this_method": false}, "notes_on_the_results": {"notes": ["HSE06 puts the conduction bottom near k = (0.36, 0.25, 0.35), so the electrons' masses may differ from these.", "The gap of these bands, 1.35 eV, is well under HSE06's, 3.32, but HSE06 can overstate the gaps of such compounds, so either may be the nearer.", "The remaining notes are on the crystal's structure and ground state.", "The magnetic order is undecided, since the lowest states are too close to rank with confidence.", "The gap depends on the order: in r²SCAN and on the same k-points, another state, with opposed spins and no net moment, has a gap that is 0.07 eV wider.", "Without a U, the gap in r²SCAN of a compound with moments on an open d shell can be several times too narrow."], "on_the_method": {"known_error": "We have no test on magnets or on bands as narrow as its electrons' and holes', whose masses depend strongly on the functional, and whose real carriers often hop as small polarons."}}, "run_times": {"this_property": ["r²SCAN single point with band energies, 5 runs (9 atoms, 378 k-points, spin-polarised): from 24 s (bands at 242 k-points) to 54 s (bands at 320 k-points) on 16 vCPUs (AMD EPYC), summing to 2.6 min.", "BoltzTraP2, band interpolation and Boltzmann transport (9 atoms, 3 bands, 507 irreducible k-points): 5 s on 4 vCPUs (AMD EPYC).", "Together these used 43 vCPU-minutes."]}}